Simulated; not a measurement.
{"property": "adsorption energy", "adsorbate": "SiMe2Cl2", "adsorbate_name": "dichlorodimethylsilane", "adsorbate_formula": "C2H6Cl2Si", "surface": "amorphous SiO₂ with 4.1 OH per nm²", "series": ["Adsorption of the methylchlorosilanes on amorphous SiO₂ with 4.1 OH per nm², changing the number of Cl", "Adsorption of SiMe2Cl2 on hydroxylated amorphous oxides, changing the oxide", "Adsorption of SiMe2Cl2 on hydroxylated SiO₂, changing its form and face", "Adsorption of SiMe2Cl2 on the metals, nitrides and oxides that meet in selective deposition, changing the surface"], "definition": "The energy of the slab with one adsorbate, less those of the relaxed clean slab and the free adsorbate, so that a negative one means binding. It has no zero-point, thermal or spin–orbit term.", "method": "Plane-wave PAW DFT, with a dipole correction and Gaussian smearing of 0.01 eV, extrapolated to none. r²SCAN+rVV10 relaxed the slabs at a cutoff of 570 eV with the Γ point. rev-vdW-DF2, RPBE-D3, HSE06-D3 and ωB97M-V are self-consistent single points on those structures, at 510 eV (570 for ωB97M-V). D3 is the dftd3 library's, with zero damping for RPBE and Becke–Johnson damping for HSE06. The free adsorbate is in a box, at Γ, relaxed from a conformer that the learned potential OrbMol chose. The DFT code's cutoffs are the middle of a smooth edge, and its single points have its search for lower electronic states. The slab's runs have no spin, and that with the adsorbate was tested for a magnetic state.", "slab": "The slab was cut from a glass that the learned potential PET-MAD-S 1.6 quenched from the melt, and that r²SCAN+rVV10 relaxed to zero stress. Its lower part is held, and the cut bonds there are capped with H or OH. That potential chose which silanols to condense, and annealed the top, and r²SCAN+rVV10 then chose among several forms. Its cell has 60 O, 29 Si and 12 H, and one adsorbate on one side, which is 0.69 per nm².", "search": "The learned potential PET-MAD with D3 and another learned potential proposed poses from 240 starts and 48 further moves. DFT took a few steps in 10 trials, and went on to relax 4. The search was for the whole molecule, and didn't look for its reactions, whose products may lie much lower. Starts were put in contact, so a barrier may lie between the gas and a structure here.", "known_errors": "Against 14 measured energies of small molecules on hydroxylated silica, r²SCAN+rVV10 failed our check. It missed them by 0.51 eV on average (95% of their mean), mostly binding too strongly, and changes between like cases by 0.30 eV (326%). The other methods' errors in the energies were 83% in rev-vdW-DF2, 78% in RPBE-D3, 101% in HSE06-D3 and 93% in ωB97M-V. All but one of those cases set a powder against the best site of a small patch of glass, which has deep hollows and strained Si. They leave out additions across a Si–O bond, by a rule made after the first results. On quartz, the one crystal, r²SCAN+rVV10's error was 5%. None of those adsorbates had Cl or Si. In 76 adsorptions of molecules on silicon and, less often, its oxide and nitride, mostly weak ones, the mean differences from our values corrected to CCSD(T) were 8% (0.05 eV) for r²SCAN+rVV10, 10% for rev-vdW-DF2, 12% for ωB97M-V, 15% for RPBE-D3 and 17% for HSE06-D3. In 70 random cases, two searches that were at least as thorough as this one differed by over 0.05 eV in five (by up to 1.2 eV, or about 50%), and in a sixth only one of them found a minimum with the molecule whole. So a lower structure is missed in a few per cent or more. In 25 cases, 1.3 to 2 times the area moved the energy by 0.02 eV on average (1%), and 0.19 at most. In 27 cases on nine crystalline faces, a slab half as thick again moved it by 0.01 eV on average (1%) and 0.08 at most, but on rutile TiO₂(110) the thickness moved it by up to 0.3 eV (12%). ", "notes": ["This is one patch of 1.5 nm² of one glass, whose sites differ from each other and from other patches'. It has strained small rings, and hollows about 5 Å deep.", "The energies here count from a higher, metastable form."], "adsorption_energy_eV": {"r²SCAN+rVV10": -0.78, "rev-vdW-DF2": -0.75, "RPBE-D3": -0.8, "HSE06-D3": -0.94, "ωB97M-V": -0.83}, "agreement": "The 5 functionals agree on the sign. They span 0.19 eV, or 24% of r²SCAN+rVV10's value.", "log10_of_the_desorption_rate_per_s": {"about": "Only an estimate, which takes the binding energy for the barrier. Its prefactor of 1e16 per second is assumed, and could be off by two or three powers of ten. Each 0.1 eV of error in the energy is about another, and r²SCAN+rVV10 mostly binds too strongly, so the true rate is probably higher, and may lie outside the range. A reaction may come first.", "150 °C": {"r²SCAN+rVV10": 7, "range_over_the_functionals": [5, 7]}, "300 °C": {"r²SCAN+rVV10": 9, "range_over_the_functionals": [8, 9]}}, "in_r²SCAN+rVV10": {"geometry": {"about": "A bond here is a distance within 0.4 Å of the sum of two covalent radii, or 0.3 Å with H.", "binding": "No atom of it is within bonding distance of the surface. It accepts 1 hydrogen bond.", "hydrogen_bonds_ang": [{"surface O–H···Cl": 2.38}], "height_of_its_lowest_C_over_the_outermost_O_ang": -1.22, "its_most_changed_bonds_free_and_adsorbed_ang": {"Si–Cl": [[2.059, 2.089], [2.058, 2.074]]}, "largest_move_in_the_slab_but_for_H_ang": {"O": 0.23}, "shortest_distance_to_its_periodic_images_ang": 9.18}, "parts_of_the_energy_eV": {"straining_the_slab": 0.09, "straining_the_adsorbate": 0.02, "joining_the_two_in_those_shapes": -0.89}, "rVV10's_term_within_the_whole_eV": -0.38, "bader_charges_e": {"net_on_the_adsorbate's_atoms": 0.03, "at_its_closest_bonds_before_and_after": {"surface H (which had bonds to 1 O)": [0.62, 0.63], "adsorbate Cl (which had bonds to 1 Si)": [-0.79, -0.79]}}, "dipole_of_the_free_adsorbate_debye": 2.35, "shift_of_the_vacuum_level_on_adsorption_eV": -0.05, "structure": {"about": "In Å, from the slab's nearest atom, with z along the outward normal.", "cell_ang": [[12.048, 0.0, 0.0], [-0.184, 12.041, 0.0], [0.0, 0.0, 32.0]], "adsorbate": ["Si 3.46 -1.12 -0.02", "C 4.51 -0.40 -1.35", "H 5.17 0.36 -0.91", "H 5.13 -1.17 -1.81", "H 3.91 0.07 -2.12", "C 4.36 -1.89 1.39", "H 4.98 -2.71 1.03", "H 3.66 -2.27 2.14", "H 5.01 -1.16 1.87", "Cl 2.15 -2.52 -0.81", "Cl 2.24 0.39 0.73"], "nearest_atoms_of_the_slab": ["H 0.00 0.00 0.00", "O 7.21 -2.36 -2.77", "O 7.36 -2.34 -0.12", "O 1.76 -0.52 -3.66", "O 7.17 2.24 -0.91", "H -0.33 -3.53 -0.23", "O 2.03 2.07 -2.58", "H 7.66 -1.41 -0.24", "Si 7.49 -3.26 -1.42", "Si 1.23 1.02 -3.55", "O 4.20 1.92 -4.71", "O 6.33 -4.39 -1.33", "O -0.83 0.24 -0.44", "O 8.47 -0.03 -0.68", "O 2.02 -3.19 -4.09", "Si 8.32 1.33 -1.58", "O -0.67 -4.38 -0.54", "H 7.08 3.17 -1.14", "O 0.21 2.68 -0.88", "O 8.00 0.92 -3.13", "O 3.02 -5.52 -3.03", "Si 7.69 -2.68 -4.29", "Si -0.78 1.52 -1.45"]}}, "orbital_levels_from_the_vacuum_eV": {"about": "A thin slab's edges differ from a thick crystal's, and may be those of either face. An empty level within 1.2 eV of the vacuum is left out.", "r²SCAN+rVV10": {"clean_slab_over_the_whole_zone": {"highest_filled": -8.15, "lowest_empty": -1.94}, "free_adsorbate": {"highest_filled": -7.6}, "with_the_adsorbate_on_the_mesh": {"highest_filled": -7.9, "lowest_empty": -1.87, "shares_of_those_on_the_adsorbate": [0.95, 0.05]}}, "HSE06": {"clean_slab_over_the_whole_zone": {"highest_filled": -9.09, "lowest_empty": -1.75}, "free_adsorbate": {"highest_filled": -8.25}, "with_the_adsorbate_on_the_mesh": {"highest_filled": -8.52, "lowest_empty": -1.65, "shares_of_those_on_the_adsorbate": [0.97, 0.05]}}}, "runs_below": "They are those on the slab with its adsorbate, and any that ran out of memory. The references' had like inputs, and are left out with their warnings. The first steps were stopped after six on purpose, which the DFT code can call a failure.", "run_times": ["relaxations with a learned potential, and not DFT (112 atoms): 39 s on one shared H100.", "search for poses with the learned potential PET-MAD-S 1.6.0 and D3 (112 atoms): 1,029 s on 16 vCPUs (Intel Xeon).", "r²SCAN+rVV10 first steps from several poses in the DFT code, 3 runs (112 atoms): 122 to 317 s each on 8 vCPUs (AMD EPYC).", "r²SCAN+rVV10 relaxation, 4 runs (112 atoms): 91 to 237 s each on 8 vCPUs (AMD EPYC).", "r²SCAN+rVV10 single point, 2 runs (112 atoms): 78 to 243 s each on 8 vCPUs (AMD EPYC, Intel Xeon).", "rev-vdW-DF2 and RPBE single points (112 atoms): 37 s on 8 vCPUs (AMD EPYC).", "HSE06 single point (112 atoms): 11 s on one H200.", "ωB97M-V single point (112 atoms): 17 s on one H200."]}